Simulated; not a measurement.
{"material": "amorphous Al₀.₆Ti₀.₄O₁.₇ on GaSb", "family": "amorphous insulators on silicon, germanium and other cubic channels", "design": {"channel": "GaSb", "host": "Al", "guest": "Ti", "share": 0.4, "nitrogen": 0}, "what": "one cell of amorphous Al₀.₆Ti₀.₄O₁.₇", "formula": "Al26Ti17O73", "method": "Quenched from the melt with the learned potential PET-MAD, which also gave the vibrations, and relaxed with its cell in r²SCAN (our DFT code). The gap with vibrations is from one snapshot, so its difference from the gap at rest is noisy. A gap is at Γ. It passes over one filled level for every 20 anions, and up to as many empty ones that are spread over fewer than ten atoms. The optical permittivity is from r²SCAN in VASP.", "check_against_measurements": {"summary": "This method failed its check, against internal photoemission from one group on 12 channels and photoemission from seven groups on silicon. Between channels, a change in the insulator's conduction edge over the channel's valence edge was 0.68 eV off (root mean square), where 0.5 was allowed and predicting no change gives 0.70. A change of insulator was 0.69 eV off for electrons, against 0.64, and 0.87 for holes, against 0.92. Without silica, both were about twice as far off as predicting no change. Against internal photoemission, the conduction edges of insulators other than silica lay 0.5 eV too low on silicon, on average, and 0.5 eV too high on germanium. Barriers for holes were 0.7 eV too high on average, and Al₂O₃'s and HfO₂'s on silicon 0.9 to 2.3 eV too high. Nine of the alloy channels weren't compared, SiGe among them. The channel's gap, which the barrier for electrons subtracts, is unchecked, as are the density, the permittivity and the bonds.", "properties": {}}, "caveats": ["By our own rule, a cell is partly crystallised if its cations' strongest Bragg peak is over half a perfect crystal's. Glassy ones have 0.15 to 0.4 of it, and some lie between.", "The hybrid's gaps of these glasses can miss those of real films by about 2 eV either way. Silica's is 9.9 eV against a measured 8.9 (Afanas'ev and Stesmans, 2000)."], "quench_ps": 13.8, "partly_crystallised": false, "density_g_cm3": 3.105, "optical_permittivity_zz": 3.465, "gap_ev": {"r2scan": 3.792, "hse06": 5.082, "dielectric_dependent_pbe0": 6.249, "dielectric_dependent_pbe0_with_vibrations": 5.846}, "cations": {"Al": {"anions_around": 4.538, "median_bond_angstrom": 1.807}, "Ti": {"anions_around": 5.353, "median_bond_angstrom": 1.953}}, "largest_force_left_ev_angstrom": 0.048, "structure_from_learned_potential": {"lattice_angstrom": [[11.337, 0.0, 0.0], [0.0, 11.337, 0.0], [0.0, 0.0, 11.337]], "sites_fractional": [["O", 0.4053, 0.4881, 0.4822], ["O", 0.7359, 0.7007, 0.8016], ["O", 0.2439, 0.0727, 0.2264], ["O", 0.7912, 0.7511, 0.5004], ["Al", 0.7511, 0.027, 0.5837], ["Al", 0.1564, 0.3932, 0.2955], ["Al", 0.2013, 0.7437, 0.6742], ["Al", 0.6715, 0.5798, 0.8916], ["O", 0.5998, 0.0996, 0.5703], ["O", 0.4225, 0.0373, 0.8393], ["O", 0.8906, 0.8419, 0.0593], ["Al", 0.6873, 0.0898, 0.0633], ["O", 0.5398, 0.6676, 0.5991], ["O", 0.0727, 0.4544, 0.8322], ["Al", 0.2669, 0.8539, 0.925], ["Ti", 0.2047, 0.4571, 0.6986], ["Al", 0.1221, 0.5973, 0.9064], ["O", 0.3992, 0.6843, 0.3781], ["O", 0.2226, 0.2893, 0.7118], ["Al", 0.7864, 0.0093, 0.8619], ["O", 0.7194, 0.9802, 0.4254], ["Al", 0.1471, 0.059, 0.0974], ["O", 0.8713, 0.8615, 0.3181], ["Al", 0.0876, 0.5925, 0.1933], ["O", 0.6634, 0.7528, 0.2467], ["O", 0.0257, 0.4486, 0.2298], ["Al", 0.4386, 0.7624, 0.5159], ["O", 0.8545, 0.2765, 0.2823], ["O", 0.7597, 0.5726, 0.3451], ["O", 0.1979, 0.5439, 0.317], ["O", 0.1849, 0.6185, 0.7597], ["O", 0.0371, 0.9883, 0.1851], ["O", 0.0188, 0.2274, 0.5905], ["Al", 0.8937, 0.2124, 0.6851], ["O", 0.1781, 0.0852, 0.4883], ["O", 0.6833, 0.8879, 0.6484], ["O", 0.4603, 0.6474, 0.1416], ["O", 0.5973, 0.4433, 0.9754], ["O", 0.1007, 0.2722, 0.3705], ["Al", 0.7224, 0.4379, 0.6712], ["Ti", 0.4905, 0.747, 0.2633], ["Ti", 0.9752, 0.8157, 0.473], ["O", 0.1323, 0.5202, 0.0494], ["Ti", 0.9539, 0.2651, 0.4385], ["O", 0.833, 0.0948, 0.983], ["O", 0.9563, 0.0934, 0.3777], ["O", 0.7357, 0.6595, 0.0194], ["O", 0.881, 0.889, 0.8314], ["Ti", 0.7712, 0.6267, 0.1848], ["O", 0.6078, 0.4948, 0.7589], ["Ti", 0.2259, 0.3771, 0.0345], ["Al", 0.5371, 0.9855, 0.4821], ["Ti", 0.3995, 0.6608, 0.9964], ["O", 0.7728, 0.5685, 0.6079], ["O", 0.0834, 0.1921, 0.0569], ["O", 0.5571, 0.8327, 0.4236], ["O", 0.9254, 0.6512, 0.1903], ["O", 0.0899, 0.8864, 0.3907], ["Ti", 0.8571, 0.5698, 0.4648], ["Al", 0.2803, 0.583, 0.4466], ["O", 0.9868, 0.6742, 0.9079], ["Ti", 0.4779, 0.4408, 0.8686], ["O", 0.4622, 0.0544, 0.3644], ["Al", 0.7111, 0.2292, 0.2441], ["O", 0.8454, 0.3595, 0.7045], ["O", 0.7979, 0.4686, 0.8944], ["O", 0.4094, 0.8751, 0.2179], ["O", 0.2908, 0.708, 0.5549], ["Ti", 0.9817, 0.9334, 0.7039], ["O", 0.3484, 0.4823, 0.9693], ["O", 0.6779, 0.2477, 0.0888], ["O", 0.2695, 0.8551, 0.7643], ["Al", 0.6482, 0.2353, 0.5037], ["Al", 0.7353, 0.3817, 0.019], ["O", 0.6182, 0.2497, 0.3573], ["O", 0.1999, 0.9703, 0.9883], ["Al", 0.9275, 0.3955, 0.8393], ["O", 0.0763, 0.0505, 0.7229], ["O", 0.1851, 0.4927, 0.5524], ["O", 0.3777, 0.4788, 0.7173], ["O", 0.8937, 0.329, 0.0339], ["Al", 0.8349, 0.0175, 0.3208], ["Al", 0.7152, 0.8226, 0.3818], ["Ti", 0.6945, 0.7314, 0.6453], ["Al", 0.1579, 0.1568, 0.63], ["Al", 0.3641, 0.9678, 0.708], ["Al", 0.4974, 0.9728, 0.959], ["O", 0.4331, 0.9092, 0.5831], ["O", 0.9016, 0.9494, 0.566], ["O", 0.8014, 0.1928, 0.5368], ["Ti", 0.3431, 0.2001, 0.8087], ["Al", 0.9004, 0.382, 0.1816], ["O", 0.2391, 0.7042, 0.9584], ["O", 0.5105, 0.6285, 0.8929], ["Ti", 0.8568, 0.7499, 0.9328], ["O", 0.4192, 0.8382, 0.9696], ["O", 0.9581, 0.2384, 0.8334], ["O", 0.2548, 0.3494, 0.1813], ["O", 0.0611, 0.8056, 0.6335], ["O", 0.9127, 0.4171, 0.4672], ["Al", 0.9522, 0.1948, 0.9808], ["Ti", 0.4947, 0.4978, 0.6041], ["O", 0.2998, 0.1007, 0.6761], ["O", 0.1196, 0.7449, 0.1761], ["O", 0.2802, 0.2494, 0.9453], ["Ti", 0.116, 0.0484, 0.3555], ["O", 0.7689, 0.4644, 0.1501], ["O", 0.6517, 0.9878, 0.9373], ["Ti", 0.9907, 0.8328, 0.1859], ["Ti", 0.4066, 0.0325, 0.2243], ["O", 0.9935, 0.6625, 0.4422], ["O", 0.7434, 0.0726, 0.2098], ["O", 0.8103, 0.0818, 0.7276], ["O", 0.615, 0.3719, 0.5761], ["O", 0.4747, 0.2879, 0.8141], ["O", 0.5138, 0.0576, 0.0928]]}, "structure_after_r2scan": {"lattice_angstrom": [[10.987, -0.125, 0.041], [-0.125, 11.39, -0.055], [0.041, -0.055, 11.466]], "sites_fractional": [["O", 0.4032, 0.4823, 0.489], ["O", 0.737, 0.6981, 0.8028], ["O", 0.2487, 0.0829, 0.2242], ["O", 0.7947, 0.7505, 0.4981], ["Al", 0.7506, 0.0257, 0.587], ["Al", 0.1549, 0.3937, 0.2896], ["Al", 0.1971, 0.741, 0.6772], ["Al", 0.6691, 0.5739, 0.8886], ["O", 0.5958, 0.095, 0.5731], ["O", 0.4295, 0.0387, 0.8356], ["O", 0.8917, 0.8418, 0.0604], ["Al", 0.6909, 0.0843, 0.0664], ["O", 0.541, 0.664, 0.5998], ["O", 0.0817, 0.4446, 0.855], ["Al", 0.2686, 0.8574, 0.9226], ["Ti", 0.2011, 0.4552, 0.7034], ["Al", 0.123, 0.5972, 0.9135], ["O", 0.3961, 0.6754, 0.3811], ["O", 0.2243, 0.2872, 0.7135], ["Al", 0.7969, 0.0112, 0.8652], ["O", 0.7152, 0.9776, 0.4292], ["Al", 0.1549, 0.0675, 0.0949], ["O", 0.8696, 0.8644, 0.3166], ["Al", 0.085, 0.5969, 0.2013], ["O", 0.6604, 0.7501, 0.2461], ["O", 0.0181, 0.4526, 0.2372], ["Al", 0.4379, 0.7567, 0.5168], ["O", 0.8474, 0.2774, 0.2861], ["O", 0.7575, 0.5719, 0.345], ["O", 0.1985, 0.5414, 0.3211], ["O", 0.172, 0.6166, 0.7608], ["O", 0.0366, 0.9988, 0.1777], ["O", 0.0224, 0.2299, 0.589], ["Al", 0.8957, 0.2168, 0.6869], ["O", 0.1858, 0.0938, 0.4847], ["O", 0.686, 0.8838, 0.6497], ["O", 0.4545, 0.6426, 0.14], ["O", 0.5796, 0.4235, 0.9759], ["O", 0.1016, 0.2695, 0.3626], ["Al", 0.7276, 0.4392, 0.6695], ["Ti", 0.482, 0.7406, 0.2629], ["Ti", 0.9801, 0.8199, 0.4692], ["O", 0.1255, 0.5277, 0.0588], ["Ti", 0.951, 0.2674, 0.4405], ["O", 0.8433, 0.0927, 0.9896], ["O", 0.953, 0.0976, 0.3785], ["O", 0.732, 0.6553, 0.0185], ["O", 0.8896, 0.8908, 0.8331], ["Ti", 0.7639, 0.6252, 0.1833], ["O", 0.6099, 0.4895, 0.7603], ["Ti", 0.211, 0.3825, 0.026], ["Al", 0.5382, 0.9803, 0.4787], ["Ti", 0.3958, 0.6605, 0.995], ["O", 0.7794, 0.5711, 0.6081], ["O", 0.1063, 0.2028, 0.0384], ["O", 0.5543, 0.8268, 0.4217], ["O", 0.9218, 0.6542, 0.1903], ["O", 0.0912, 0.8991, 0.3843], ["Ti", 0.8596, 0.5729, 0.4612], ["Al", 0.2758, 0.5759, 0.4534], ["O", 0.9804, 0.6664, 0.9087], ["Ti", 0.4589, 0.4273, 0.8727], ["O", 0.4634, 0.0439, 0.3608], ["Al", 0.7015, 0.2233, 0.2488], ["O", 0.8541, 0.3661, 0.7082], ["O", 0.7926, 0.4619, 0.9034], ["O", 0.3985, 0.8662, 0.2163], ["O", 0.2875, 0.7015, 0.5591], ["Ti", 0.9827, 0.9366, 0.6997], ["O", 0.3273, 0.5018, 0.9618], ["O", 0.6752, 0.2409, 0.094], ["O", 0.2671, 0.8566, 0.764], ["Al", 0.643, 0.2325, 0.5086], ["Al", 0.7249, 0.3764, 0.0232], ["O", 0.6098, 0.2416, 0.3644], ["O", 0.2171, 0.9793, 0.9908], ["Al", 0.9263, 0.3944, 0.849], ["O", 0.0822, 0.0537, 0.7211], ["O", 0.1772, 0.4869, 0.5588], ["O", 0.3724, 0.4827, 0.7219], ["O", 0.8966, 0.3289, 0.0407], ["Al", 0.8311, 0.017, 0.323], ["Al", 0.7146, 0.8178, 0.3819], ["Ti", 0.698, 0.7283, 0.647], ["Al", 0.1643, 0.1598, 0.6276], ["Al", 0.368, 0.9681, 0.7053], ["Al", 0.4995, 0.9721, 0.9551], ["O", 0.4323, 0.9037, 0.5813], ["O", 0.9045, 0.954, 0.5625], ["O", 0.8005, 0.1948, 0.5423], ["Ti", 0.3574, 0.202, 0.7982], ["Al", 0.8911, 0.3838, 0.1868], ["O", 0.2316, 0.7125, 0.9586], ["O", 0.5095, 0.6188, 0.8947], ["Ti", 0.8547, 0.7502, 0.9338], ["O", 0.4245, 0.8358, 0.9621], ["O", 0.9549, 0.2392, 0.8365], ["O", 0.2487, 0.3561, 0.1687], ["O", 0.0602, 0.8078, 0.6285], ["O", 0.9119, 0.4186, 0.4678], ["Al", 0.9594, 0.2002, 0.9822], ["Ti", 0.4954, 0.4937, 0.6086], ["O", 0.3101, 0.1017, 0.6688], ["O", 0.1224, 0.7497, 0.1846], ["O", 0.3276, 0.2944, 0.9303], ["Ti", 0.1193, 0.0641, 0.3534], ["O", 0.7575, 0.4617, 0.1515], ["O", 0.6583, 0.9858, 0.9377], ["Ti", 0.9932, 0.8395, 0.1867], ["Ti", 0.4076, 0.0231, 0.2223], ["O", 0.9999, 0.6675, 0.4324], ["O", 0.7379, 0.0689, 0.2139], ["O", 0.8144, 0.0806, 0.7292], ["O", 0.6192, 0.3733, 0.5733], ["O", 0.4868, 0.2881, 0.773], ["O", 0.5155, 0.0503, 0.0917]]}, "run_times": ["r²SCAN and HSE06 on the channel's crystal in our DFT code (8 atoms): 64 s on 16 vCPUs (AMD EPYC).", "melt, quench and vibrations of the glass with PET-MAD, 6 runs (116 atoms): 2,642 to 3,675 s each on 4 vCPUs (AMD EPYC).", "r²SCAN relaxation of the glass in our DFT code, 6 runs (116 atoms): 158 to 396 s each on 16 vCPUs (AMD EPYC, Intel Xeon).", "levels of the glass in our DFT code, once with HSE06 and twice with dielectric-dependent PBE0, 6 runs (116 atoms): 231 to 496 s each on 16 vCPUs (AMD EPYC, Intel Xeon).", "melt and quench of the insulator on the channel with PET-MAD, 10 runs (270 atoms): 803 to 1,779 s each on 16 vCPUs (AMD EPYC, Intel Xeon).", "r²SCAN relaxation of the stack in our DFT code, 10 runs (270 atoms): 273 to 785 s each on 16 vCPUs (AMD EPYC, Intel Xeon)."]}